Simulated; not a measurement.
{"formula": "LiPN2", "space_group": "I-42d", "property": "spin–orbit splittings at the band edges", "method": {"name": "r²SCAN with spin–orbit coupling", "program": "dft", "known_error": "In our tests on 11 semiconductors with no atom heavier than tellurium, r²SCAN's split-off energies were typically 5% under the measured ones (in Carrier and Wei, arXiv:cond-mat/0403409), while its gaps are usually too narrow, and its spin splittings have had only one test against measurement (Sakano et al., arXiv:1205.3005)."}, "notes": ["The bands, and so the gap, were made self-consistent with spin–orbit coupling, with no atom moved.", "Coordinates of k are in the reciprocal axes of the conventional cell.", "The remaining notes are on the crystal's structure and ground state.", "The gap in r²SCAN is typically 20 to 30% too narrow, by our tests."], "values": {"r²SCAN_gap_without_the_coupling_eV": 4.35, "r²SCAN_gap_with_the_coupling_eV": 4.35, "valence_top_at": "zone-boundary point k = (0.5, 0, 0.5)", "conduction_bottom_at": "Γ", "valence_spin_splitting_meV": 0, "valence_spin_splitting_coefficient_α_eV_Å": "under 0.05", "conduction_spin_splitting_meV": 0, "conduction_spin_splitting_coefficient_α_eV_Å": "under 0.05"}, "structure": {"cell": {"a": 4.527, "c": 7.252}, "sites": [["Li", "4a", 0, 0, 0], ["P", "4b", 0, 0, 0.5], ["N", "8d", 0.3314, 0.25, 0.125]], "relaxed_in": "r²SCAN", "starting_structure": "a measured one from the Crystallography Open Database"}, "ground_state": {"method": "r²SCAN", "program": "dft", "energy_above_hull_meV_per_atom": 0, "magnetic_order": "none"}, "notes_on_the_results": {"notes": ["Without the coupling, neither edge is a threefold level that lies clear of the other bands, so no split-off energy is given.", "Spins at the valence edge: the band's two branches lie within 1 meV of each other. Near the zone-boundary point k = (0.5, 0, 0.5) they have no splitting that is linear in k, or one with a coefficient under 0.05 eV Å.", "Spins at the conduction edge: the band's two branches lie within 1 meV of each other. Near Γ they have no splitting that is linear in k, or one with a coefficient under 0.05 eV Å."]}, "run_times": {"this_property": ["r²SCAN+SOC single point with band energies (8 atoms, 5×5×5 k-mesh, with a search for the band edges over many further k-points): 6 s on 16 vCPUs (AMD EPYC)."]}}